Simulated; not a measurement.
{"formula": "Li2IrO3", "space_group": "C2/c", "property": "relaxed structure and formation energy", "method": {"name": "r²SCAN", "program": "our DFT code", "known_error": "On oxides and halides in our tests, it missed measured formation enthalpies by 0.07 eV per atom and volumes by 1% on average. Its competing phases and elements may have used any of our builds. Put on one zero, their energies agreed within 0.13 meV per atom in nine of ten, but about one magnetic run in fifty ended in another state."}, "notes": ["A learned potential took the relaxation's first steps, and DFT finished it. No distortion of lower symmetry was looked for, except any that an order of spins or orbitals brings, so the crystal may be unstable against one.", "The values with spin–orbit coupling rest on a further run, with no atom moved. All the others leave it out. In our tests on six compounds, our DFT code and VASP differed by 0.01 eV per atom on average in the coupling's effect on the formation energy.", "The hull is built from a list of measured and predicted phases of these elements, in the same method. Most of those were relaxed by a learned potential and then loosely by DFT, which in a few left the potential's cell as it was.", "In our tests the cohesive energies of 22 transition metals missed by 0.4 eV per atom on average, and a compound carries its elements' errors in proportion.", "A label such as Li1 counts that element's sites, in the structure's order.", "The formation energy is relative to bcc Li, fcc Ir and O₂ molecules."], "caution": "Some of these results are doubtful; see the notes after them.", "structure": {"cell": {"a": 5.875, "b": 8.089, "c": 9.289, "beta": 105.73}, "sites": [["Li", "8f", 0.0723, 0.1171, 0.4065], ["Li", "8f", 0.2453, 0.1396, 0.7444], ["Ir", "8f", 0.0762, 0.3888, 0.9234], ["O", "8f", 0.0835, 0.3621, 0.4118], ["O", "8f", 0.1019, 0.1423, 0.9203], ["O", "8f", 0.2265, 0.3909, 0.7537]], "relaxed_in": "r²SCAN", "before_relaxation": {"source": "a calculated one from the Materials Project", "space_group": "Fddd", "origin_choice": 2, "cell": {"a": 5.876, "b": 8.22, "c": 17.893}, "sites": [["Li", "16g", 0.125, 0.125, 0.0453], ["Li", "16g", 0.125, 0.125, 0.3726], ["Ir", "16g", 0.125, 0.125, 0.54], ["O", "16e", 0.3946, 0.125, 0.125], ["O", "32h", 0.1221, 0.3712, 0.7093]]}}, "values": {"formation_energy_eV_per_atom": -1.557, "energy_above_hull_meV_per_atom": 0, "cohesive_energy_eV_per_atom": 4.69, "band_gap_eV": 0.62, "gap_is_direct": false, "least_direct_gap_eV": 0.66, "density_g_per_cm3": 7.94, "volume_Å3_per_atom": 8.85, "magnetic_order": "none", "formation_energy_with_spin_orbit_eV_per_atom": -1.571, "band_gap_with_spin_orbit_eV": 0.57, "least_direct_gap_with_spin_orbit_eV": 0.59, "dimensions_of_bonding": 3, "is_polar": false, "nearest_neighbours_Å": {"Li–O": 1.98, "Ir–O": 2.0}, "neighbours": {"Li1": "6 O at 1.98 to 2.26 Å [LiO₆ octahedron, uneven bonds, angles 84 to 98°]", "Li2": "6 O at 1.98 to 2.19 Å [LiO₆ octahedron, uneven bonds, angles 85 to 95°]", "Ir": "6 O at 2.00 to 2.07 Å and 1 Ir at 2.60 Å [IrO₆ octahedron, angles 80 to 100°]", "O1": "4 Li (2 at 1.98, 1 at 2.17 and 1 at 2.26 Å) and 2 Ir at 2.01 and 2.02 Å", "O2": "2 Ir at 2.00 and 2.06 Å and 4 Li at 2.03 to 2.19 Å", "O3": "2 Ir at 2.00 and 2.07 Å and 4 Li (1 at 2.02, 1 at 2.04 and 2 at 2.14 Å)"}, "shortest_distances_of_other_pairs_Å": {"Li–Li": 2.79, "Li–Ir": 2.9}, "lowest_mixture_of_other_formulas": [{"formula": "Li3IrO4", "space_group": "C2/m", "share_of_atoms": 0.889, "formation_energy_eV_per_atom": -1.658, "structure_is_from": "OQMD"}, {"formula": "IrO2", "space_group": "P4_2/mnm", "share_of_atoms": 0.083, "formation_energy_eV_per_atom": -0.949, "structure_is_from": "the Materials Project"}, {"formula": "Ir", "share_of_atoms": 0.028}], "energy_above_that_mixture_meV_per_atom": -3}, "measured": ["Measured on Li2IrO3 (C2/m): band gap 0.34 eV (optical conductivity onset)."], "notes_on_the_results": {"notes": ["With a gap as narrow as this crystal's, r²SCAN can put the wrong valley lowest, as it does in Ge.", "The crystal's relaxation began in space group Fddd with 24 atoms in the primitive cell, and didn't keep that symmetry.", "Another structure of this formula, one built by analogy with a form of Li₂RhO₃, in space group C2/m, is level with the crystal, and has nearly the same volume.", "No moments survive from a start with parallel spins.", "The band gap is indirect, from the zone-boundary point k = (0, 1, 0) to a point near k = (0, 0.55, 0). The least direct gap lies at the zone-boundary point k = (0.5, 0.5, 0). Here k is in the reciprocal axes of the conventional cell.", "In our tests on compounds of Rh, Ir, Pd, Pt or Au with oxygen or a halogen, so narrow a gap in r²SCAN was typically 45 to 65% narrower than HSE06's, which may itself be too wide."]}, "run_times": {"relaxation_and_ground_state": ["Our DFT code, r²SCAN single point, 14 runs: from 9 s (24 atoms, 135 k-points, light settings) to 2.0 min (24 atoms, 63 k-points) on 4 vCPUs, summing to 9.5 min.", "Our DFT code, r²SCAN single point, 5 runs (48 atoms, spin-polarised, light settings): from 3 s (64 k-points) to 4 s (80 k-points) on one H100 GPU, summing to 17 s.", "Our DFT code, r²SCAN single point, 6 runs (spin-polarised): from 9 s (24 atoms, 160 k-points, light settings) to 2.8 min (48 atoms, 96 k-points) on 16 vCPUs, summing to 6.9 min.", "Our DFT code, r²SCAN relaxation, 6 runs (spin-polarised): from 5 s (24 atoms, 189 k-points, 7 steps) to 11 s (48 atoms, 120 k-points, 16 steps) on one H100 GPU, summing to 51 s.", "Our DFT code, r²SCAN relaxation, 2 runs (24 atoms): 19 s (189 k-points, 7 steps) and 49 s (96 k-points, 2 steps) on 4 vCPUs.", "Our DFT code, r²SCAN relaxation, 3 runs (48 atoms, spin-polarised): from 69 s (54 k-points, 7 steps) to 2.7 min (96 k-points, 22 steps) on 16 vCPUs, summing to 5.9 min.", "Our DFT code, r²SCAN single point (24 atoms, 135 k-points, spin-polarised, light settings): 34 s on 16 vCPUs (AMD EPYC).", "Our DFT code, r²SCAN single point, 2 runs (24 atoms, 135 k-points, spin-polarised, light settings): 2.4 to 5.7 min each on 4 vCPUs.", "Our DFT code, r²SCAN single point with band energies, 2 runs (24 atoms, 120 k-points): 26 s (bands at 55 k-points) and 61 s (bands at 183 k-points) on 4 vCPUs (Intel Xeon).", "Our DFT code, r²SCAN+SOC single point with band energies (24 atoms, 63 k-points, bands at 12 k-points): 80 s on 4 vCPUs (Intel Xeon).", "Together these used 5.0 vCPU-hours and 68 s of an H100."]}}